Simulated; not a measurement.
{"formula": "Ni6O7", "space_group": "P-1", "property": "electronic permittivity and Born charges", "method": {"name": "HSE06 perturbation theory, with the ions held, on the structure from r²SCAN+U (U = 2.4 eV on Ni), in its magnetic order", "program": "dft", "known_error": "In our tests of HSE06 on 15 magnetic insulators, beside four in which it gave no value or didn't finish, the electronic permittivity was typically 6% from the measured one, and no crystal's mean error was much over 10%, except in two compounds of Eu, whose values were 20 and 51% too high."}, "notes": ["The indices and the reflectance, at normal incidence, hold well below the gap and above the vibrations, and the polarisability is by Clausius and Mossotti's relation. A single permittivity is a mean over directions, and the single index and the reflectance follow from the mean electronic permittivity. The principal indices are listed lowest first, and the birefringence is their spread.", "Tensors have x along a and y in the plane of a and b, and a Born tensor is that of the atom at its site's listed position, with a row for each direction of the field. An element's sites are numbered in the structure's order.", "The structure's stability wasn't tested in HSE06.", "The remaining notes are on the crystal's structure and ground state.", "In our tests on oxides of divalent Mn or Ni, the gap in r²SCAN with a U was mostly too narrow, by up to 1.8 eV.", "r²SCAN+U can choose the wrong magnetic order, or give one to a crystal that really has none."], "caution": "Some of these results are doubtful; see the notes after them.", "structure": {"cell": {"a": 5.039, "b": 5.809, "c": 8.915, "alpha": 89.83, "beta": 83.59, "gamma": 73.02}, "sites": [["Ni", "1a", 0, 0, 0], ["Ni", "1c", 0, 0.5, 0], ["Ni", "2i", 0.1459, 0.2124, 0.7163], ["Ni", "2i", 0.2741, 0.9315, 0.4316], ["Ni", "2i", 0.2881, 0.4283, 0.4279], ["Ni", "2i", 0.4237, 0.1469, 0.1472], ["Ni", "2i", 0.4385, 0.6368, 0.1434], ["O", "2i", 0.0062, 0.2302, 0.5112], ["O", "2i", 0.1693, 0.4804, 0.2106], ["O", "2i", 0.1674, 0.9333, 0.1993], ["O", "2i", 0.2924, 0.1839, 0.9273], ["O", "2i", 0.3, 0.6673, 0.9326], ["O", "2i", 0.4573, 0.3624, 0.6301], ["O", "2i", 0.4665, 0.9065, 0.638]], "relaxed_in": "r²SCAN+U (U = 2.4 eV on Ni)", "starting_structure": "a calculated one from the Materials Project"}, "values": {"electronic_permittivity": 6.27, "refractive_index": 2.5, "principal_refractive_indices": [2.293, 2.568, 2.637], "birefringence": 0.344, "reflectance_below_the_gap": 0.184, "electronic_polarisability_Å3_per_formula_unit": 18.9, "electronic_permittivity_tensor": [[6.44, 0.02, -0.58], [0.02, 6.69, 0.42], [-0.58, 0.42, 5.68]], "born_charges_e": [{"site": "Ni1", "mean": 2.58, "tensor": [[2.78, -0.23, 0], [-0.29, 2.93, -0.56], [-0.02, -0.25, 2.04]]}, {"site": "Ni2", "mean": 2.15, "tensor": [[2.79, -0.17, 0.18], [-0.09, 1.84, 0.34], [0.06, 0.26, 1.81]]}, {"site": "Ni3", "mean": 2.16, "tensor": [[2.89, -0.47, -0.28], [-0.42, 1.34, 0.35], [-0.39, 0.25, 2.25]]}, {"site": "Ni4", "mean": 2.59, "tensor": [[2.96, -0.03, 0.05], [0.09, 2.2, 0.69], [-0.14, 0.41, 2.63]]}, {"site": "Ni5", "mean": 2.38, "tensor": [[1.89, 0.24, 0.11], [0.14, 3.03, -0.49], [0.15, -0.26, 2.23]]}, {"site": "Ni6", "mean": 2.22, "tensor": [[1.49, 0.28, -0.03], [0.31, 2.91, -0.25], [0.12, -0.2, 2.25]]}, {"site": "Ni7", "mean": 2.52, "tensor": [[2.34, 0.19, -0.42], [0.26, 2.51, 0.7], [-0.2, 0.36, 2.7]]}, {"site": "O1", "mean": -2.06, "tensor": [[-2.4, -0.05, 0.38], [-0.15, -2.26, -0.29], [0.44, -0.31, -1.52]]}, {"site": "O2", "mean": -1.91, "tensor": [[-1.82, -0.03, 0.1], [0.05, -1.79, -0.05], [0.02, 0.15, -2.11]]}, {"site": "O3", "mean": -1.97, "tensor": [[-1.82, 0.11, -0.04], [0.11, -1.92, -0.16], [-0.14, -0.02, -2.16]]}, {"site": "O4", "mean": -2.24, "tensor": [[-2.48, -0.32, 0.23], [-0.39, -2.21, 0.15], [0.05, 0.07, -2.03]]}, {"site": "O5", "mean": -2.13, "tensor": [[-1.99, 0.21, 0.35], [0.14, -2.62, -0.44], [0.3, -0.45, -1.78]]}, {"site": "O6", "mean": -1.98, "tensor": [[-1.88, 0.09, -0.25], [0.07, -1.9, -0.07], [-0.08, -0.04, -2.16]]}, {"site": "O7", "mean": -1.95, "tensor": [[-1.95, -0.02, -0.3], [-0.02, -1.67, -0.04], [-0.15, 0.04, -2.22]]}]}, "ground_state": {"method": "r²SCAN+U", "program": "dft", "energy_above_hull_meV_per_atom": 56, "magnetic_order": "antiferromagnetic"}, "notes_on_the_results": {"notes": ["Where the gap without exact exchange is narrow or closed, as it is here, HSE06's electronic permittivity can be far off.", "The remaining notes are on the crystal's structure and ground state.", "Against the structure on which the magnetic orders were first compared, the lowest one's relaxation strains the crystal by up to 2.0% and shifts atoms by up to 0.10 Å."]}, "run_times": {"this_property": ["HSE06 single point (52 atoms, 20 k-points, spin-polarised): 4.8 h on 16 vCPUs (Intel Xeon).", "HSE06 DFPT permittivity and Born charges with their ground state (52 atoms, 20 k-points, further k-points of its own for the field's response, spin-polarised): 1.8 h on 32 vCPUs (Intel Xeon).", "Together these used 135 vCPU-hours."]}}